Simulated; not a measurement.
{"formula": "CaV2O6", "space_group": "P-31m", "property": "band gap under pressure", "method": {"name": "r²SCAN, from cells of slightly less and more volume with the shape and atoms relaxed, at 0 K", "program": "dft", "known_error": "In our tests of r²SCAN on nine mostly stiff crystals without moments, the gap's dE/d ln V was on average 1.0 eV from the measured one and its dE/dP 7 meV per GPa, though a soft crystal's error per GPa can be many times that."}, "notes": ["The remaining notes are on the crystal's structure and ground state.", "In our tests on thirteen oxides of pentavalent V, the gap in r²SCAN was from 13% narrower than the measured one to 30% wider, and more often wider."], "caution": "Some of these results are doubtful; see the notes after them.", "values": {"gap_slope_with_pressure_meV_per_GPa": 5.3, "gap_slope_with_log_volume_eV": -0.58, "least_direct_gap_slope_with_log_volume_eV": -0.44, "hydrostatic_bulk_modulus_GPa": 111}, "measured": ["Measured on CaV2O6 (C2/m): bulk modulus 49.1 GPa (powder, high-pressure synchrotron X-ray diffraction)."], "structure": {"cell": {"a": 4.924, "c": 5.025}, "sites": [["Ca", "1a", 0, 0, 0], ["V", "2d", "1/3", "2/3", 0.5], ["O", "6k", 0.3786, 0, 0.2923]], "relaxed_in": "r²SCAN", "starting_structure": "a calculated one from the Open Quantum Materials Database"}, "ground_state": {"method": "r²SCAN", "program": "dft", "energy_above_hull_meV_per_atom": 88, "band_gap_eV": 2.03, "magnetic_order": "none"}, "notes_on_the_results": {"notes": ["With 2% less and more volume (steps of 0.02 in ln V), and the shape and atoms relaxed, the pressure changes by +2.30 and −2.13 GPa, which is a bulk modulus of 111 GPa. Each 1% of volume changes a by 0.16% and c by 0.67%.", "The r²SCAN gap changes by +10 meV when squeezed and by −13 meV when stretched, so dE/d ln V is −0.58 eV and dE/dP is 5.3 meV per GPa.", "The least direct gap changes by +6 meV when squeezed and by −11 meV when stretched, so its dE/d ln V is −0.44 eV and its dE/dP is 4.0 meV per GPa. The two sides differ, so that slope is rough.", "A slope of under 1 eV in the volume is within the method's error, so even its sign is unsure.", "The remaining notes are on the crystal's structure and ground state.", "The crystal lies 88 meV per atom above another structure of this formula, one from the Materials Project in space group C2/m."]}, "run_times": {"this_property": ["r²SCAN relaxation in a fixed cell, 7 runs (9 atoms, 8×8×8 k-mesh): from 5 s (1 step) to 9 s (3 steps) on 16 vCPUs (AMD EPYC), summing to 50 s.", "r²SCAN single point with band energies, 3 runs (9 atoms, bands at 39 k-points): from 7 s (5×5×5 k-mesh) to 7 s (96 k-points) on 4 vCPUs (AMD EPYC), summing to 21 s.", "Together these used 15 vCPU-minutes."]}}